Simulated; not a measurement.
{"formula": "LaAmO4", "space_group": "R-3m", "property": "magnetic ground state among collinear orders", "method": {"name": "r²SCAN", "program": "dft", "known_error": "On compounds of Ce, Yb and the actinides in our tests, it told rightly whether a magnet has a net moment or is an antiferromagnet in 29 of 41, and gave moments to 30 of 43 that have no magnetic order."}, "notes": ["The moments are spins alone, and a site's is that within a sphere whose radius is about 0.4 of its atom's shortest bond.", "A label such as O1 counts that element's sites, in the structure's order.", "The values with spin–orbit coupling rest on a further run, with no atom moved and the spins started along c. All the others leave it out.", "The polarisation is averaged over about 0.1 eV.", "Nearly all the compounds of Am from which the hull is built are copies of like elements' compounds, so a missing competing phase is likelier than usual.", "A partly filled 5f shell has several states in r²SCAN, and a calculation can end in one that is up to 0.1 eV per atom above the lowest, with another gap and another ranking of the magnetic orders. In our tests against measurement, r²SCAN bound trivalent americium too weakly, by about 0.8 eV for each Am atom, and tetravalent by 0.4. So it can make americium divalent where it really isn't.", "The moments on americium are the spins alone, without the orbital moment, which opposes the spin and is usually as large or larger. The real moments on americium, and their order, may be quite different, or they may vanish.", "r²SCAN can give a metal moments that are too large, or that the real one lacks, and can choose the wrong order."], "caution": "Some of these results are doubtful; see the notes after them.", "values": {"magnetic_order": "ferromagnetic", "kind_of_order_is_decided_in_this_method": true, "net_moment_μB_per_formula_unit": 4.0, "magnetisation_T": 0.56, "site_moments_μB": {"Am": 4.21, "O1": -0.28, "O2": -0.11}, "spin_polarisation_at_fermi_level_percent": 100, "whole_band_gap_of_the_insulating_spin_eV": 3.54, "with_spin_orbit": {"sizes_of_spin_moments_μB": {"Am": 3.95, "O": {"from": 0.09, "to": 0.23}}, "net_spin_moment_μB_per_formula_unit": 3.86}, "without_it_on_the_same_k_points": {"sizes_of_spin_moments_μB": {"Am": 4.21, "O": {"from": 0.11, "to": 0.28}}, "net_spin_moment_μB_per_formula_unit": 4.0}, "list_of_orders": [{"order": "parallel spins", "energy_meV_per_magnetic_atom": 0}, {"order": "spins opposed in none of the Am–Am pairs at 3.92 Å, all at 6.67 Å and none at 6.79 Å", "energy_meV_per_magnetic_atom": 5.7}, {"order": "spins opposed in 1/3 of the Am–Am pairs at 3.92 Å, 1/6 at 6.67 Å and 2/3 at 6.79 Å", "energy_meV_per_magnetic_atom": 63}, {"order": "spins opposed in 2/3 of the Am–Am pairs at 3.92 Å, 1/3 at 6.67 Å and 1/3 at 6.79 Å", "energy_meV_per_magnetic_atom": 127}]}, "structure": {"cell": {"a": 3.919, "c": 18.818}, "sites": [["La", "3a", 0, 0, 0], ["Am", "3b", 0, 0, 0.5], ["O", "6c", 0, 0, 0.1362], ["O", "6c", 0, 0, 0.3861]], "relaxed_in": "r²SCAN", "starting_structure": "a guess, made by putting other elements into another crystal's structure, with its cell estimated from like compounds, by learned potentials and a fit to DFT's volumes"}, "ground_state": {"method": "r²SCAN", "program": "dft", "energy_above_hull_meV_per_atom": 0}, "notes_on_the_results": {"notes": ["By their coarse meshes of k-points, the list's energies can be several meV off.", "This is the lowest state found from 11 collinear starts. The list's distances and energies, per Am, are from rougher runs with fewer k-points, on the structure relaxed from parallel spins. With the full k-points, and relaxed only where that promised a gain, the best other state lies 5.9 meV per Am higher. The list leaves out further states, from +128 up.", "It is a half-metal, with its gap in the minority spin. r²SCAN puts the filled 5f levels of americium too high and the empty ones too low, which can close a gap, and then makes its magnetic order and spin polarisation unreliable. Such salts are usually insulators, so the real crystal may well have a gap."]}}